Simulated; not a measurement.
{"formula": "Cs2TaI4Cl2", "space_group": "C2/m", "property": "orbital make-up of the electronic states", "method": {"name": "r²SCAN+rVV10, with Löwdin's projections of the states", "program": "our DFT code", "known_error": "In our tests on 61 crystals, our DFT code and VASP agreed within 0.05 eV on a centre and 1 point on a share nine times in ten, but another choice of orbitals often changes a share by 10 to 60% of itself, and typically moves a centre by 0.1 eV, or by 0.3 for an early metal's d and 0.7 for a metal's p."}, "notes": ["Our DFT code projects the states on free atoms' orbitals, made orthogonal by Löwdin's method, and our own script averages over energy, so counts and shares are approximate.", "A shell's centre is the mean energy of the middle 80% of its filled states, over all its element's atoms, and its marks are the means around their 10% and 90% points. Its count includes its share of the bonds, so a formally empty shell has one too.", "Energies are from the valence-band top, and states are counted down to −17 eV. A shell may have gaps between its marks, so its centre is a mean and needn't be a level. Weight in a distant band can pull a mark far out, and the centre too.", "The shares of the highest filled and the lowest empty state are means over any states that are degenerate with them. Those within 0.3 eV can differ, since a flatter band nearby can outweigh that state.", "The rest of the states lies in shells that aren't named, such as most elements' outer s, or in no orbital, as between the atoms. Most metals' empty p shells aren't projected on, so their neighbours' counts and shares take in part of that weight.", "The empty d shell of Cs isn't projected on, so the other atoms' shares take in part of that weight.", "These states are calculated without spin–orbit coupling, which would split Cs 5p, I 5p and Ta 5d.", "The remaining notes are on the crystal's structure and ground state.", "Without a U, the gap in r²SCAN+rVV10 of a compound with moments on an open d shell can be several times too narrow.", "The magnetic orders were compared without spin–orbit coupling, which is strong on Ta, and can change which is lowest.", "r²SCAN+rVV10 can choose the wrong magnetic order, or give one to a crystal that really has none."], "values": {"filled_shells": {"Cs 5p": {"electrons_per_atom": 6.0, "centre_eV": -8.59, "lower_mark_eV": -8.7, "upper_mark_eV": -8.5}, "Ta 5d": {"electrons_per_atom": 3.5, "centre_eV": null, "lower_mark_eV": null, "upper_mark_eV": -0.1}, "I 5p": {"electrons_per_atom": 5.4, "centre_eV": -2.58, "lower_mark_eV": -4.3, "upper_mark_eV": -1.6}, "Cl 3p": {"electrons_per_atom": 5.4, "centre_eV": -4.37, "lower_mark_eV": -5.7, "upper_mark_eV": -2.6}}, "shares_within_0.3_eV_of_the_valence_band_top_percent": {"Ta 5d": 67, "I 5p": 29, "the rest": 4}, "shares_within_0.3_eV_of_the_conduction_band_bottom_percent": {"Ta 5d": 73, "Cl 3p": 14, "I 5p": 7, "the rest": 5}, "shares_of_the_highest_filled_state_percent": {"Ta 5d": 65, "I 5p": 32, "the rest": 2}, "shares_of_the_lowest_empty_state_percent": {"Ta 5d": 75, "Cl 3p": 14, "I 5p": 5, "the rest": 6}}, "structure": {"cell": {"a": 13.215, "b": 8.156, "c": 6.534, "beta": 98.72}, "sites": [["Cs", "4i", 0.3497, 0, 0.2184], ["Ta", "2a", 0, 0, 0], ["I", "8j", 0.1032, 0.2439, 0.2614], ["Cl", "4i", 0.1345, 0, 0.8021]], "relaxed_in": "r²SCAN+rVV10", "starting_structure": "a calculated one from the Alexandria database"}, "ground_state": {"method": "r²SCAN+rVV10", "program": "our DFT code", "energy_above_hull_meV_per_atom": 13, "magnetic_order": "antiferromagnetic"}, "notes_on_the_results": {"notes": ["Part of Ta 5d lies far down, among the s bands, which pull its lower mark down to −9.4 eV, and can pull its centre too, which comes out at −3.69 eV, so neither is given as a value.", "The highest energy at which Cs 5p holds most of the states is −8.50 eV, and the next band begins 2.30 eV above that."]}, "run_times": {"this_property": ["Our DFT code, r²SCAN+rVV10 single point with density of states (18 atoms, 60 k-points, 288-point k-mesh for the density of states, spin-polarised): 2.1 min on 16 vCPUs (AMD EPYC)."]}}